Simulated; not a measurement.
{"formula": "Sc(SH)S", "space_group": "Cmc2_1", "property": "orbital make-up of the electronic states", "method": {"name": "r²SCAN+rVV10, with Löwdin's projections of the states", "program": "our DFT code", "known_error": "In our tests on 61 crystals, our DFT code and VASP agreed within 0.05 eV on a centre and 1 point on a share nine times in ten, but another choice of orbitals often changes a share by 10 to 60% of itself, and typically moves a centre by 0.1 eV, or by 0.3 for an early metal's d and 0.7 for a metal's p."}, "notes": ["Our DFT code projects the states on free atoms' orbitals, made orthogonal by Löwdin's method, and our own script averages over energy, so counts and shares are approximate.", "A shell's centre is the mean energy of the middle 80% of its filled states, over all its element's atoms, and its marks are the means around their 10% and 90% points. Its count includes its share of the bonds, so a formally empty shell has one too.", "Energies are from the valence-band top, and states are counted down to −12 eV, or −17 for Sc 3d and S 3p. A shell may have gaps between its marks, so its centre is a mean and needn't be a level. Weight in a distant band can pull a mark far out, and the centre too.", "The shares of the highest filled and the lowest empty state are means over any states that are degenerate with them. Those within 0.3 eV can differ, since a flatter band nearby can outweigh that state.", "The rest of the states lies in shells that aren't named, such as most elements' outer s, or in no orbital, as between the atoms. Most metals' empty p shells aren't projected on, so their neighbours' counts and shares take in part of that weight.", "The d shell of Sc is wide enough to take in part of the neighbours' states, so its weight in the filled states can be too high.", "The remaining notes are on the crystal's structure and ground state.", "The gap in r²SCAN+rVV10 is typically 20 to 30% too narrow, by our tests."], "structure": {"cell": {"a": 3.745, "b": 16.595, "c": 5.087}, "sites": [["Sc", "4a", 0, 0.1898, 0], ["H", "4a", 0, 0.4443, 0.2763], ["S", "4a", 0, 0.2002, 0.5011], ["S", "4a", 0, 0.4171, 0.5266]], "relaxed_in": "r²SCAN+rVV10", "starting_structure": "a calculated one, made by putting other elements into a structure from the Materials Project or the Crystallography Open Database and relaxing it with the learned potential PET-OMat"}, "values": {"filled_shells": {"Sc 3d": {"electrons_per_atom": 1.6, "centre_eV": null, "lower_mark_eV": null, "upper_mark_eV": -1.3}, "H 1s": {"electrons_per_atom": 0.5, "centre_eV": -4.81, "lower_mark_eV": -5.1, "upper_mark_eV": -3.5}, "S 3p": {"electrons_per_atom": 4.7, "centre_eV": -2.34, "lower_mark_eV": -4.6, "upper_mark_eV": -0.9}}, "shares_within_0.3_eV_of_the_valence_band_top_percent": {"S 3p": 96, "Sc 3d": 3, "the rest": 1}, "shares_within_0.3_eV_of_the_conduction_band_bottom_percent": {"Sc 3d": 84, "S 3p": 7, "H 1s": 3, "the rest": 6}, "shares_of_the_highest_filled_state_percent": {"S 3p": 99, "the rest": 1}, "shares_of_the_lowest_empty_state_percent": {"Sc 3d": 83, "S 3p": 7, "H 1s": 4, "the rest": 6}}, "ground_state": {"method": "r²SCAN+rVV10", "program": "our DFT code", "energy_above_hull_meV_per_atom": 29, "magnetic_order": "none"}, "notes_on_the_results": {"notes": ["Part of Sc 3d lies far down, among the s bands, which pull its lower mark down to −9.3 eV, and can pull its centre too, which comes out at −2.80 eV, so neither is given as a value."]}, "run_times": {"this_property": ["Our DFT code, r²SCAN+rVV10 single point with density of states (8 atoms, 245 k-points, 2,475-point k-mesh for the density of states): 15 s on 16 vCPUs (AMD EPYC)."]}}